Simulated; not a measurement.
{"series": "Loss of an alkene from X in LaX3, in the gas", "what_changes": "the ligand X", "about": "These values are gathered from the members' own records, and the series may have further members that aren't given here. A pair of members is compared in the methods that have both. The methods disagree on it if two put it in opposite orders, each by more than any stated margin, and it's otherwise too close to tell if one is within that margin. Signs are counted likewise. A percentage is null where the mean size is within the margin. Agreement between methods doesn't show that they're right.", "quantities": [{"quantity": "the reaction's enthalpy at 298 K, in kJ/mol", "methods_and_checks": ["Single points, in Gaussian bases, on PBE0-D3(BJ) structures, with shared vibrational and spin–orbit terms. CCSD(T) is in a triple-zeta basis, with MP2's correction to quadruple zeta. A member may never have been made. The check that follows covers only the members that are marked as within it. On 16 measured enthalpies of reductive elimination (of H2, CH4, SiH4 or a halogen, mostly from groups 13 and 14), ωB97M-V is off by a mean of 11 kJ/mol (3.7%), and passes the marks that were set beforehand."], "members": [{"member": "La(NHtBu)3 (X = NHtBu, tert-butylamido)", "ωB97M-V": 65.7, "PBE0-D3(BJ)": 72.9, "r²SCAN-D4": 66.8, "ωB97M(2)": 70.7, "CCSD(T)": 68.8}, {"member": "La(NEtMe)3 (X = NEtMe, ethylmethylamido)", "ωB97M-V": 83.4, "PBE0-D3(BJ)": 96.6, "r²SCAN-D4": 91.2, "ωB97M(2)": 85.0, "CCSD(T)": 79.5}, {"member": "La(NEt2)3 (X = NEt2, diethylamido)", "ωB97M-V": 81.8, "PBE0-D3(BJ)": 95.2, "r²SCAN-D4": 86.4, "ωB97M(2)": 84.6, "CCSD(T)": 79.7}, {"member": "La(NiPr2)3 (X = NiPr2, diisopropylamido)", "ωB97M-V": 82.1, "PBE0-D3(BJ)": 87.6, "r²SCAN-D4": 81.2, "ωB97M(2)": 82.2}, {"member": "La(OEt)3 (X = OEt, ethoxo)", "ωB97M-V": 56.8, "PBE0-D3(BJ)": 72.9, "r²SCAN-D4": 66.3, "ωB97M(2)": 59.5, "CCSD(T)": 54.0}, {"member": "La(OiPr)3 (X = OiPr, isopropoxo)", "ωB97M-V": 63.1, "PBE0-D3(BJ)": 75.8, "r²SCAN-D4": 70.6, "ωB97M(2)": 66.8, "CCSD(T)": 63.1}, {"member": "La(OtBu)3 (X = OtBu, tert-butoxo)", "ωB97M-V": 66.7, "PBE0-D3(BJ)": 74.8, "r²SCAN-D4": 71.5, "ωB97M(2)": 71.1, "CCSD(T)": 68.6}], "agreement": {"margin": 4.0, "all methods": {"on_each_member's_sign": {"agree": 7, "disagree": 0}, "on_each_pair's_order": {"agree": 12, "disagree": 0, "too_close_to_tell": 9}}, "PBE0-D3(BJ) against ωB97M-V": {"on_each_member's_sign": {"agree": 7, "disagree": 0}, "on_each_pair's_order": {"agree": 12, "disagree": 0, "too_close_to_tell": 9}, "mean_difference": 10.9, "mean_absolute_difference_as_percent_of_the_mean_size": 15.3, "mean_absolute_difference_in_changes_between_members_as_percent_of_their_mean_size": 36.8}, "r²SCAN-D4 against ωB97M-V": {"on_each_member's_sign": {"agree": 7, "disagree": 0}, "on_each_pair's_order": {"agree": 14, "disagree": 0, "too_close_to_tell": 7}, "mean_difference": 4.91, "mean_absolute_difference_as_percent_of_the_mean_size": 7.2, "mean_absolute_difference_in_changes_between_members_as_percent_of_their_mean_size": 35.5}, "ωB97M(2) against ωB97M-V": {"on_each_member's_sign": {"agree": 7, "disagree": 0}, "on_each_pair's_order": {"agree": 15, "disagree": 0, "too_close_to_tell": 6}, "mean_difference": 2.9, "mean_absolute_difference_as_percent_of_the_mean_size": 4.1, "mean_absolute_difference_in_changes_between_members_as_percent_of_their_mean_size": 15.9}, "CCSD(T) against ωB97M-V": {"on_each_member's_sign": {"agree": 6, "disagree": 0}, "on_each_pair's_order": {"agree": 11, "disagree": 0, "too_close_to_tell": 4}, "mean_difference": -0.633, "mean_absolute_difference_as_percent_of_the_mean_size": 3.3, "mean_absolute_difference_in_changes_between_members_as_percent_of_their_mean_size": 26.9}}}, {"quantity": "the saddle point's enthalpy over the separate reactants at 298 K, in kJ/mol", "methods_and_checks": ["Single points, in Gaussian bases, on PBE0-D3(BJ) structures, with shared vibrational and spin–orbit terms. CCSD(T) is in a triple-zeta basis, with MP2's correction to quadruple zeta. A member may never have been made. The check that follows covers only the members that are marked as within it. A check on 9 measured activation energies (of β-hydride elimination from alkyls of B, Al and Ga, and of the decay of SiH4, Si2H6 and GeH4) missed its marks, as only 5 gave a saddle in PBE0. With ωB97M-V added for such saddles, 9 of the same cases give one, and ωB97M-V is off by a mean of 10 kJ/mol (6.3%), and most on Si2H6, whose saddle lies under its products. Its changes between like molecules are 83% off, and too few are clear for a verdict."], "members": [{"member": "La(OEt)3 (X = OEt, ethoxo)", "ωB97M-V": 273.4, "PBE0-D3(BJ)": 270.9, "r²SCAN-D4": 264.7, "ωB97M(2)": 275.8, "CCSD(T)": 276.3}, {"member": "La(OiPr)3 (X = OiPr, isopropoxo)", "ωB97M-V": 270.2, "PBE0-D3(BJ)": 268.4, "r²SCAN-D4": 263.1, "ωB97M(2)": 273.6, "CCSD(T)": 273.6}, {"member": "La(OtBu)3 (X = OtBu, tert-butoxo)", "ωB97M-V": 269.7, "PBE0-D3(BJ)": 266.1, "r²SCAN-D4": 259.3, "ωB97M(2)": 273.1, "CCSD(T)": 273.7}], "agreement": {"margin": 4.0, "all methods": {"on_each_member's_sign": {"agree": 3, "disagree": 0}, "on_each_pair's_order": {"agree": 0, "disagree": 0, "too_close_to_tell": 3}}, "PBE0-D3(BJ) against ωB97M-V": {"on_each_member's_sign": {"agree": 3, "disagree": 0}, "on_each_pair's_order": {"agree": 0, "disagree": 0, "too_close_to_tell": 3}, "mean_difference": -2.63, "mean_absolute_difference_as_percent_of_the_mean_size": 1.0, "mean_absolute_difference_in_changes_between_members_as_percent_of_their_mean_size": null}, "r²SCAN-D4 against ωB97M-V": {"on_each_member's_sign": {"agree": 3, "disagree": 0}, "on_each_pair's_order": {"agree": 0, "disagree": 0, "too_close_to_tell": 3}, "mean_difference": -8.73, "mean_absolute_difference_as_percent_of_the_mean_size": 3.2, "mean_absolute_difference_in_changes_between_members_as_percent_of_their_mean_size": null}, "ωB97M(2) against ωB97M-V": {"on_each_member's_sign": {"agree": 3, "disagree": 0}, "on_each_pair's_order": {"agree": 0, "disagree": 0, "too_close_to_tell": 3}, "mean_difference": 3.07, "mean_absolute_difference_as_percent_of_the_mean_size": 1.1, "mean_absolute_difference_in_changes_between_members_as_percent_of_their_mean_size": null}, "CCSD(T) against ωB97M-V": {"on_each_member's_sign": {"agree": 3, "disagree": 0}, "on_each_pair's_order": {"agree": 0, "disagree": 0, "too_close_to_tell": 3}, "mean_difference": 3.43, "mean_absolute_difference_as_percent_of_the_mean_size": 1.3, "mean_absolute_difference_in_changes_between_members_as_percent_of_their_mean_size": null}}}]}